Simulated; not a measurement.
{"formula": "Na3Nd2TbS6", "space_group": "C2/m", "property": "band gap", "method": {"name": "HSE06, without phonons or spin–orbit coupling", "program": "our DFT code", "known_error": "In our tests on six semiconductors with 4f electrons in the core, HSE06's gap was narrower than the measured one, mostly an edge of absorption, by 0.35 eV on average and by up to 0.6."}, "notes": ["Real 4f levels can lie within the gap, and absorb light below it.", "Coordinates of k are in the reciprocal axes of the conventional cell.", "The remaining notes are on the crystal's structure and ground state.", "Nd and Tb are calculated as trivalent, with their 4f electrons held in the core, so those moments and levels are left out. Their PAW files are pslibrary's, regenerated with an added f projector that was set by agreement with VASP."], "structure": {"cell": {"a": 7.066, "b": 12.24, "c": 7.045, "beta": 109.54}, "sites": [["Na", "2a", 0, 0, 0], ["Na", "4g", 0, 0.3336, 0], ["Nd", "4h", 0, 0.1666, 0.5], ["Tb", "2d", 0, 0.5, 0.5], ["S", "4i", 0.2519, 0, 0.7325], ["S", "8j", 0.2407, 0.3371, 0.7336]], "relaxed_in": "r²SCAN", "starting_structure": "a calculated one from the Alexandria database"}, "values": {"band_gap_eV": 3.11, "gap_type": "indirect", "valence_top_at": "Γ", "conduction_bottom_at": "zone-boundary point k = (0, 1, 0)", "least_direct_gap_eV": 3.4, "least_direct_gap_at": "zone-boundary point k = (0.5, 0.5, −0.5)"}, "ground_state": {"method": "r²SCAN", "program": "our DFT code", "energy_above_hull_meV_per_atom": 3, "band_gap_eV": 2.57, "magnetic_order_without_4f_moments": "none"}, "run_times": {"this_property": ["Our DFT code, HSE06 single point with band energies (12 atoms, 36 k-points, bands at 3 k-points): 1.7 min on 16 vCPUs (Intel Xeon)."]}}